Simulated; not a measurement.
{"formula": "Lu2Si2O7", "space_group": "C2/m", "property": "point defect", "of": {"defect": "P on Si's site"}, "method": {"name": "HSE06 supercell at one k-point, with the atoms relaxed from where r²SCAN left them after a search in PBEsol, and corrected for its size, with r²SCAN's changes of energy in a larger supercell of 132 atoms", "program": "VASP 6.6.1, with our DFT code for the band gap and the permittivities, and pydefect 0.10.1 for the correction", "known_error": "Twenty donors' levels were 0.13 eV from measured ones on average, but the eight deeper than 0.1 eV were 0.3 off and the worst 1.2; those tests had no larger supercell and no relaxation in the hybrid."}, "notes": ["Charges from +1 to −1 were calculated, in a supercell of 66 atoms whose images lie 9.5 Å apart. There, at one mean-value k-point, away from Γ, VASP relaxed twelve defect structures with PBEsol, and then, with r²SCAN, the best at each charge that the defect held. A relaxation stops, often at its first step in the second functional, once it is predicted to gain under 4 meV more in the first or 8 meV in the second, and that gain is counted. One that runs out of steps may have up to 50 meV left. The size correction (after Kumagai and Oba) uses a static permittivity of 7.8 to 9.3 by axis.", "Only the nearest neighbours are listed, so longer bonds may be left out.", "The remaining notes are on the crystal's structure and ground state.", "The gap in r²SCAN is typically 20 to 30% too narrow, by our tests."], "caution": "Some of these results are doubtful; see the notes after them.", "values": {"host_band_gap_eV": 6.54, "stable_charges": null, "transition_levels": [{"charges": "+1/-1", "above_valence_band_eV": null, "below_conduction_band_eV": null}]}, "structure": {"cell": {"a": 6.758, "b": 8.831, "c": 4.727, "beta": 102.09}, "sites": [["Lu", "4g", 0, 0.3076, 0], ["Si", "4i", 0.22, 0, 0.4113], ["O", "2c", 0, 0, 0.5], ["O", "4i", 0.3846, 0, 0.7153], ["O", "8j", 0.2362, 0.1515, 0.2197]], "relaxed_in": "r²SCAN", "starting_structure": "a measured one from the Crystallography Open Database"}, "ground_state": {"method": "r²SCAN", "program": "our DFT code", "energy_above_hull_meV_per_atom": 0, "magnetic_order": "none"}, "notes_on_the_results": {"notes": ["VASP then relaxed the perfect cell and four of the defect's structures in HSE06, on the same lattice. The perfect cell's atoms moved by up to 0.01 Å, which gained 0.01 eV, and the defect's structures were given the same moves beforehand. The valence-band top is the perfect cell's highest level, moved by r²SCAN's step from its k-point to the true top, and the gap of 6.5 eV is HSE06's by our DFT code.", "With r²SCAN, VASP also relaxed the states that are stable or nearly so in a larger supercell, of 132 atoms whose images lie 12.6 Å apart, and corrected them likewise. That changed their energies by +0.02 eV at +1, −0.01 eV at 0 and 0.00 eV at −1. HSE06 wasn't run in that cell, and its energies at those charges are given the same changes.", "As the Fermi level rises through the gap, the defect's charge seems to go from +1 to −1. (+1/−1) isn't settled: at a charge of 0, the study in r²SCAN, with self-interaction taken out, traps its electron, and the hybrid binds it less than that study does, and by under 0.6 eV if at all, starting from a structure from that study. Whatever that state's energy, the charges +1 and −1 cross 5.46 eV above the valence-band top and 1.08 eV below the conduction-band bottom, so the donor level is at least that deep. The charge of −1 may not be stable at all, since the state at a charge of 0 may lie lower.", "Counting from the valence-band top, the study from r²SCAN's energies, in the same gap, has (+1/−1) at 5.29 eV.", "At a charge of +1, it has 4 O at 1.53 Å, where Si had 4 O at 1.63 Å. At a charge of −1, it has 3 O at 1.63 Å, where Si had 4 O at 1.63 Å (of which 1 O is now 2.25 Å away), and lies 0.3 Å off the site, and one O atom has moved 1.2 Å off its site.", "The defect's own relaxation in HSE06 gained 0.01 eV at +1 and 0.03 eV at −1.", "These further numbers aren't settled. A state at a charge of 0 isn't counted, since a carrier is bound less than in r²SCAN with its self-interaction taken out. If it is counted, then by HSE06's own states, at +1, 0 and −1, the metastable (+1/0) lies 0.15 eV below the conduction-band bottom.", "HSE06 often makes so wide a gap too narrow, by a few tenths of an eV or, in the widest, by over 2 eV, so levels may lie further from one edge or both than is given, and one just inside the true gap may be missed."]}, "run_times": {"this_property": ["Our DFT code, r²SCAN single point (11 atoms, 75 k-points): 6 s on 4 vCPUs (Intel Xeon 6975P-C).", "Our DFT code, HSE06 single point with band energies (11 atoms, 36 k-points, bands at 4 k-points): 41 s on 16 vCPUs (AMD EPYC).", "Our DFT code, r²SCAN single point with band energies (11 atoms, 144 k-points, bands at 4 k-points): 12 s on 4 vCPUs (AMD EPYC).", "Our DFT code, r²SCAN DFPT Γ-point phonons, permittivity and Born charges with their ground state (11 atoms, 75 k-points, further k-points of its own for the field's response): 27 s on 16 vCPUs (AMD EPYC).", "pydefect, finite-size charge corrections, 21 runs: 2 to 5 s each on 4 vCPUs, summing to 50 s.", "Its runs, timed or not, include those on the perfect crystal, and the semilocal search for the defect's structures."]}}